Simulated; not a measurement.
{"formula": "La2Mn3Si5", "space_group": "P-1", "property": "relaxed structure and formation energy", "method": {"name": "r²SCAN", "program": "dft", "known_error": "On magnetic metals in our tests, it missed measured formation enthalpies by 0.08 eV per atom and volumes by 2% on average. Its competing phases and elements may have used any of our builds. Put on one zero, their energies agreed within 0.13 meV per atom in nine of ten, but about one magnetic run in fifty ended in another state."}, "notes": ["The hull is built from a list of measured and predicted phases of these elements, in the same method. Most of those were relaxed by a learned potential and then loosely by DFT, which in a few left the potential's cell as it was.", "In our tests the cohesive energies of 22 transition metals missed by 0.4 eV per atom on average, and a compound carries its elements' errors in proportion.", "The states at the Fermi level are averaged over about 0.1 eV.", "A label such as La1 counts that element's sites, in the structure's order.", "The formation energy is relative to double hcp La, antiferromagnetic δ-Mn (lower in r²SCAN than its usual form) and diamond Si.", "r²SCAN can give a metal moments that are too large, or that the real one lacks, and can choose the wrong order."], "caution": "Some of these results are doubtful; see the notes after them.", "values": {"formation_energy_eV_per_atom": -0.514, "energy_above_hull_meV_per_atom": 78, "cohesive_energy_eV_per_atom": 4.6, "band_gap_eV": 0.0, "states_at_fermi_level_per_eV_per_atom": 0.49, "unenhanced_sommerfeld_coefficient_mJ_per_K2_per_mol_of_atoms": 1.16, "density_g_per_cm3": 5.41, "volume_Å3_per_atom": 17.88, "magnetic_order": "antiferromagnetic", "kind_of_order_is_decided_in_this_method": false, "net_moment_μB_per_formula_unit": 0.0, "dimensions_of_bonding": 3, "is_polar": false, "nearest_neighbours_Å": {"Mn–Si": 2.39, "La–Si": 3.07}, "neighbours": {"La1": "10 Si at 3.09 to 3.36 Å and 6 Mn at 3.26 to 3.45 Å", "La2": "10 Si at 3.07 to 3.42 Å and 7 Mn at 3.24 to 3.53 Å", "Mn1": "5 Si at 2.39 to 2.54 Å and 4 La (2 at 3.24, 1 at 3.28 and 1 at 3.32 Å)", "Mn2": "6 Si at 2.48 to 2.69 Å, 2 Mn at 2.83 and 2.98 Å and 4 La at 3.35 to 3.45 Å", "Mn3": "5 Si at 2.47 to 2.55 Å, 5 La at 3.24 to 3.53 Å and 2 Mn at 3.37 and 3.50 Å", "Si1 and Si5": "3 Mn at 2.48 to 2.55 Å, 2 Si at 2.53 to 2.54 Å and 4 La at 3.07 to 3.42 Å", "Si2": "4 Mn at 2.39 to 2.48 Å, 1 Si at 2.58 Å and 4 La at 3.12 to 3.26 Å [1 more Si at 3.24 Å]", "Si3": "3 Mn (1 at 2.42, 1 at 2.51 and 1 at 2.63 Å), 4 Si (2 at 2.53 to 2.54 and 2 at 2.89 to 2.92 Å) and 4 La at 3.14 to 3.42 Å", "Si4": "3 Mn (1 at 2.45, 1 at 2.52 and 1 at 2.69 Å), 4 Si (2 at 2.53, 1 at 2.89 and 1 at 2.92 Å) and 4 La at 3.18 to 3.35 Å"}, "lowest_mixture_of_other_formulas": [{"formula": "LaMnSi2", "space_group": "Cmcm", "share_of_atoms": 0.8, "formation_energy_eV_per_atom": -0.658, "structure_is_from": "the Materials Project"}, {"formula": "MnSi", "space_group": "P2_13", "share_of_atoms": 0.2, "formation_energy_eV_per_atom": -0.332, "structure_is_from": "the Materials Project"}], "energy_above_that_mixture_meV_per_atom": 78}, "structure": {"cell": {"a": 5.811, "b": 8.43, "c": 8.431, "alpha": 94.04, "beta": 109.83, "gamma": 109.75}, "sites": [["La", "2i", 0.2375, 0.3703, 0.1042], ["La", "2i", 0.261, 0.8897, 0.6377], ["Mn", "2i", 0.1004, 0.9486, 0.2407], ["Mn", "2i", 0.2439, 0.5017, 0.4995], ["Mn", "2i", 0.4078, 0.7782, 0.0459], ["Si", "2i", 0.1613, 0.5509, 0.7657], ["Si", "2i", 0.2239, 0.0037, 0.0012], ["Si", "2i", 0.2502, 0.7135, 0.2851], ["Si", "2i", 0.2518, 0.2824, 0.7165], ["Si", "2i", 0.3445, 0.2393, 0.4478]], "relaxed_in": "r²SCAN", "before_relaxation": {"source": "a guess, made by putting other elements into a known structure and scaling its cell", "space_group": "Ibam", "cell": {"a": 9.84, "b": 11.677, "c": 5.905}, "sites": [["La", "8j", 0.2378, 0.3701, 0], ["Mn", "4a", 0, 0, 0.25], ["Mn", "8j", 0.1115, 0.6334, 0], ["Si", "4b", 0.5, 0, 0.25], ["Si", "8g", 0, 0.2356, 0.25], ["Si", "8j", 0.1478, 0.1091, 0]]}}, "notes_on_the_results": {"notes": ["DFT reaches this structure both by itself and after a learned potential has taken the relaxation's first steps. No distortion of lower symmetry was looked for, except any that an order of spins or orbitals brings, so the crystal may be unstable against one.", "The crystal's relaxation began in space group Ibam with 20 atoms in the primitive cell, and didn't keep that symmetry.", "Another structure of this formula, one built by analogy with a form of Tb₂Mn₃Si₅, in space group Pnnm, lies 17 meV per atom below the crystal. That structure has a formation energy of −0.531 eV per atom and 17.6 Å³ per atom, and is listed with 40 atoms in its primitive cell. On its own mesh of k-points, that structure's gap is zero in r²SCAN.", "The magnetic order is undecided, since the lowest states are too close to rank with confidence.", "Against the structure on which the magnetic orders were first compared, the lowest one's relaxation strains the crystal by up to 1.3% and shifts atoms by up to 0.17 Å."]}, "run_times": {"relaxation_and_ground_state": ["The learned potential PET-OMat, first guess at the structure, which DFT may not use (20 atoms): 9 s on 4 vCPUs (Intel Xeon).", "r²SCAN single point, 2 runs (20 atoms, 32 k-points, spin-polarised): 29 to 34 s each on 4 vCPUs (Intel Xeon).", "r²SCAN single point, 29 runs (spin-polarised): from 9 s (20 atoms, 144 k-points, light settings) to 2.8 min (40 atoms, 144 k-points) on 16 vCPUs, summing to 18 min.", "r²SCAN relaxation, 6 runs (spin-polarised): from 18 s (20 atoms, 45 k-points, 5 steps) to 1.7 min (40 atoms, 60 k-points, 6 steps) on 16 vCPUs, summing to 5.8 min.", "r²SCAN single point with band energies (40 atoms, 144 k-points, bands at 194 k-points, spin-polarised): 4.3 min on 16 vCPUs (Intel Xeon).", "Together these used 7.5 vCPU-hours."]}}